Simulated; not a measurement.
{"formula": "LaPt2B2C", "space_group": "I4/mmm", "property": "surface energy and work function", "of": {"face": "(1 1 2)", "termination": "B, with LaPt2C at 0.68 Å beneath it as cut"}, "method": {"name": "r²SCAN on a slab", "program": "dft", "known_error": "In our r²SCAN tests, work functions were 0.2 eV too low on average and up to 0.7 (37 faces of 16 crystals), and five elements' mean surface energies within 21% of measurement; compounds' are untested."}, "notes": ["The surface stress is rough: in our test on one face of a metal, it went from 0.8 to 1.9 N/m with the mesh and the thickness.", "The cut breaks 12.1 La–Pt (3.32 Å), 12.1 Pt–B (2.28 Å), 6.0 La–C (2.75 Å), 6.0 La–La (3.88 Å) and 6.0 Pt–Pt (2.75 Å) bonds per nm², besides 18.1 La–B (3.12 to 3.89 Å) contacts, for the two new faces together.", "The slab is bare and stoichiometric. A learned potential (PET-OMat) chose its cut and starting positions, from which r²SCAN relaxed it. A reconstruction may have been missed, and no other thickness was tried.", "The values leave out spin–orbit coupling."], "structure": {"cell": {"a": 3.883, "c": 10.751}, "sites": [["La", "2a", 0, 0, 0], ["Pt", "4d", 0, 0.5, 0.25], ["B", "4e", 0, 0, 0.3619], ["C", "2b", 0, 0, 0.5]], "relaxed_in": "r²SCAN", "starting_structure": "a calculated one from the Materials Project", "slab": {"atoms": 30, "thickness_A": 12.2, "surface_cell": {"a": 5.49, "b": 6.04, "gamma": 90.0}}}, "values": {"surface_energy_J_per_m2": 1.1, "work_function_eV": 3.73, "tensile_surface_stress_averaged_over_directions_N_per_m": 2.4, "outer_atoms_move_out_from_slab_middle_A": {"B": -0.21}}, "ground_state": {"method": "r²SCAN", "program": "dft", "energy_above_hull_meV_per_atom": 20, "magnetic_order": "none"}, "run_times": {"this_property": ["The learned potential PET-OMat, first guess at the structure, which DFT may not use (6 atoms): 10 s on 4 vCPUs (AMD EPYC).", "The learned potential PET-OMat, screening and relaxations of candidate slabs, 3 runs (at most 112 atoms): from 36 s (1 face) to 5.0 min (12 faces) on 16 vCPUs (AMD EPYC), summing to 6.6 min.", "r²SCAN relaxation in a fixed cell, 4 runs (cell with vacuum): from 17 s (18 atoms, 100 k-points, 6 steps) to 68 s (48 atoms, 30 k-points, 7 steps) on 16 vCPUs (AMD EPYC), summing to 2.8 min.", "r²SCAN single point, 6 runs: from 18 s (12 atoms, 1,300 k-points) to 77 s (48 atoms, 63 k-points, cell with vacuum) on 16 vCPUs (AMD EPYC), summing to 3.7 min.", "r²SCAN single point, 2 runs (6 atoms): 43 s (2,548 k-points) and 82 s (2,430 k-points) on 4 vCPUs (AMD EPYC).", "Together these used 3.6 vCPU-hours.", "These runs were for 4 cuts of its faces together."]}}